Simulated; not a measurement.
{"formula": "Cs2Sb", "space_group": "Pnma", "property": "relaxed structure and ground state", "method": {"name": "optB86b-vdW", "program": "VASP 6.6.1", "in_general": "The crystal is relaxed with density functional theory in VASP, a plane-wave PAW code, using optB86b-vdW, a nonlocal van der Waals functional, with spin. DFT starts from a learned potential's guess (PET-MAD or PET-OMat) where that lies near the starting structure, and from the starting structure too where the guess goes far. A few collinear magnetic orders are tried wherever a moment survives, and the relaxation keeps the starting symmetry unless such an order lowers it. All this is at 0 K, for perfectly ordered crystals, without zero-point energy, spin–orbit coupling or a Hubbard U. VASP gives the energies, forces and stresses, and our own optimiser moves the atoms and the cell, with the stress corrected for the finite cutoff."}, "values": {"volume_Å3_per_atom": 46.61, "density_g_per_cm3": 4.6, "formation_energy_eV_per_atom": -0.516, "band_gap_eV": 0.34, "least_direct_gap_eV": 0.47, "magnetic_order": "none"}, "structure": {"cell": {"a": 15.966, "b": 6.301, "c": 11.12}, "sites": [["Cs", "4c", 0.001, 0.25, 0.1752], ["Cs", "4c", 0.2022, 0.25, 0.9149], ["Cs", "4c", 0.2517, 0.25, 0.2474], ["Cs", "4c", 0.44, 0.25, 0.9209], ["Sb", "4c", 0.1665, 0.25, 0.5722], ["Sb", "4c", 0.3497, 0.25, 0.5991]], "relaxed_in": "optB86b-vdW", "starting_structure": "a measured one from the Crystallography Open Database", "before_relaxation": {"space_group": "Pnma", "cell": {"a": 15.985, "b": 6.319, "c": 10.995}, "sites": [["Cs", "4c", 0.0065, 0.25, 0.1743], ["Cs", "4c", 0.2044, 0.25, 0.9059], ["Cs", "4c", 0.2561, 0.25, 0.2398], ["Cs", "4c", 0.4393, 0.25, 0.9136], ["Sb", "4c", 0.1618, 0.25, 0.5629], ["Sb", "4c", 0.3436, 0.25, 0.5916]]}}, "measured": ["Measured at an unlisted temperature: a = 15.985 Å, b = 6.319 Å and c = 10.995 Å (Hirschle and Röhr, Zeitschrift für anorganische und allgemeine Chemie 626, 1992, 2000; COD 1526333). The relaxed volume is 0.7% larger. In the measured cell, the relaxed fractional coordinates put every atom within 0.13 Å of its measured place."], "notes_on_the_results": {"notes": ["Relaxed Cs₂Sb: space group Pnma, 24 atoms in the primitive cell, 46.61 Å³ per atom, 4.60 g/cm³", "Neighbours: Cs1 has 3 Sb (1 at 3.89 and 2 at 4.04 Å) and 8 Cs at 4.07 to 4.63 Å. Cs2 has 7 Cs (4 at 3.73 to 3.80 and 3 at 4.33 to 4.63 Å) and 6 Sb (3 at 3.85, 2 at 4.17 and 1 at 4.23 Å). Cs3 has 5 Cs at 3.73 to 4.08 Å and 6 Sb at 3.86 to 4.21 Å. Cs4 has 4 Sb (1 at 3.62, 1 at 3.86 and 2 at 3.96 Å) and 9 Cs at 3.80 to 4.80 Å. Sb1 has 1 Sb at 2.94 Å and 9 Cs at 3.62 to 4.17 Å [3 more Cs at 5.00 to 5.14 Å]. Sb2 has 1 Sb at 2.94 Å and 10 Cs at 3.85 to 4.23 Å.", "DFT ends in this structure both from the starting structure and from a learned potential's guess.", "Formation energy: −0.516 eV per atom, from bcc Cs (space group Im-3m) and rhombohedral Sb (space group R-3m).", "Magnetism: no moments survive from a start with parallel spins.", "Band gap (optB86b-vdW): 0.34 eV, indirect, from a point near k = (0.37, 0.34, 0) to Γ. The least direct gap is 0.47 eV, at Γ. Here k is in the reciprocal axes of the conventional cell."]}, "run_times": {"this_calculation": ["VASP, optB86b-vdW single point, 2 runs (24 atoms, 6 k-points, spin-polarised, light settings): 4.1 to 5.4 min each on 32 vCPUs.", "The learned potential PET-OMat, finite-difference Hessian to precondition DFT's relaxation, 3 runs (24 atoms): 8 to 13 s each on 4 vCPUs (AMD EPYC), summing to 31 s.", "VASP, optB86b-vdW relaxation, 3 runs (24 atoms): from 8.2 min (6 k-points, 5 steps) to 36 min (8 k-points, 10 steps) on 32 vCPUs, summing to 62 min.", "VASP, optB86b-vdW single point with band energies (24 atoms, 24 k-points, bands at 99 k-points): 50 min on 32 vCPUs (Intel Xeon).", "Together these used 65 vCPU-hours."]}}